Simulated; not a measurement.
{"material": "Lu on CdSe(10-10)", "family": "semiconductors under one contact", "design": {"semiconductor": "CdSe", "face": "(10-10)", "contact": "Lu"}, "name": "Lu on CdSe(10-10)", "semiconductor": "CdSe", "semiconductor_face": "(10-10)", "contact": "Lu", "contact_structure": "hcp", "contact_space_group": "P6_3/mmc", "spin": "none, so any magnetic order is left out", "terminating_element": null, "segregated_element": null, "method": "Periodic cells of alternating semiconductor and contact, each with two interfaces and its own orientation of the contact, which takes the strain. The learned potential PET-MAD chose each cell's endings and arrangement. Our DFT code then relaxed all but the semiconductor's middle in r²SCAN (PAW, 480 eV). A barrier joins r²SCAN's Fermi level to the bulk's HSE06 band edges through the electrostatic potential in that middle, with spin–orbit coupling in the valence edge. It and the interface energy are means of the cell's two interfaces. The interface energy is against the bulk semiconductor and the strained contact, whose strain energy is the learned potential's, at the chemical potentials given, which are in the middle of any range that is left free, and against the pure element for any added atoms. That with no reservoir has each cell at the potentials that favour it least, of those that the two crystals allow. A relaxation has settled once its forces are under 0.12 eV/Å and the next step promises under 0.03 eV, or once they are under 0.35 eV/Å and two steps have gained under 0.03 eV.", "check_against_measurements": {"summary": "The calculated electron barriers were compared with 84 published values, for cleanly laid metals and a few silicides on 16 semiconductors, and their difference between two semiconductors under one contact was 0.42 eV off (root mean square), or 0.38 eV without two partly finished cases. Diamond, SiC, GaN and ZnO were then set aside, as their barriers had been 0.6 to 1.2 eV off in separate checks of changing the contact, and on the other eleven it was 0.30 eV off, against 0.58 eV for predicting none, with barriers that were 0.16 eV too low on average, and nearly 0.4 eV on ZnS, ZnTe and CdTe. The difference between two contacts on one III–V crystal was worse than predicting none, and so was that between two nitrides or other such compounds on Si or Ge. On Ge, counting a later comparison, six of the seven contacts that were calculated under 0.35 eV measure 0.49 to 0.60. The ordered alloys, InAs, GaSb, AlSb, AlP, BP, BAs, BeTe, CdSe, the polar faces of CdS, compound contacts on any of these but Si and Ge, hole barriers, interface energies and the effect of changing the face are unchecked.", "properties": {"electron barrier": {"bar": "missed, with an error in a change of 0.42 eV, against a bar of 0.40 and 1.50 for predicting no change, once two partly finished cases are counted", "least_change_taken_as_resolved": "0.45 eV"}}, "failed": {"a barrier's change between two contacts on one III–V crystal": "an error in a change of 0.22 eV, against a bar of 0.40 and 0.17 for predicting no change", "a barrier's change between two nitrides or other such compounds on Si or Ge": "an error in a change of 0.36 eV, against a bar of 0.40 and 0.26 for predicting no change"}}, "known_limit": "Where our DFT code holds a lanthanide's 4f shell in the core, it uses pslibrary's PAW files with an added f projector. That projector was set by agreement with VASP, so a repeat in VASP isn't wholly independent.", "notes": ["the 4f electrons of Lu are held in the core, as for a trivalent atom", "every interface is clean and at 0 K; the search lets the outer 3 to 4 Å of each crystal mix, which for a reactive metal can take up most or all of the contact, as that may be only 11 Å thick", "the search is short and can miss the lowest arrangement, and the barriers have no image lowering or band bending", "the k-mesh is shifted to leave out the zone's centre, so states at a band's very edge aren't sampled; a negative barrier means that the Fermi level lies in the band, and its size is rough", "VASP supplied the band edges' small steps from the k-mesh to the true extrema, and the spin–orbit shift"], "caution": "Some of these results are doubtful; see the notes after them.", "electron_barrier_eV": -0.46, "hole_barrier_eV": 1.87, "hse06_band_gap_eV": 1.41, "interface_energy_J_per_m2": -2.72, "interface_energy_with_no_reservoir_J_per_m2": -2.22, "values_are": "means over the cells", "cells_without_a_result": 0, "barrier_standard_error_eV": 0.13, "barrier_standard_error_is": "from these cells' scatter", "chemical_potentials_against_the_elements_eV": {"Cd": -0.76, "Se": -0.76, "Lu": 0.0}, "cells": [{"contact_face": "(10-11)", "contact_strains_percent": [5.4, -0.5], "area_angstrom2": 92.4, "formula": "Cd39Lu48Se46", "electron_barrier_eV": -0.62, "hole_barrier_eV": 2.03, "interface_energy_J_per_m2": -2.8, "rough_electron_barriers_at_the_semiconductors_upper_and_lower_faces_from_the_field_in_its_middle_eV": [-0.42, -0.81], "depth_of_the_deepest_atom_whose_bonding_differs_from_the_bulks_angstrom": 5.1, "k_mesh": [4, 2, 1], "largest_force_eV_per_angstrom": 0.055, "relaxation_settled": true, "thickest_mixed_layer_angstrom": 5.4, "contact_atoms": 48, "contact_atoms_over_3.6_angstrom_from_the_semiconductors": 15, "structure_from_the_learned_potential": {"lattice_angstrom": [[4.346, 7.089, 0.0], [-8.692, 7.089, 0.0], [-1.829, -2.643, 39.503]], "species": ["Lu", "Lu", "Lu", "Lu", "Lu", "Lu", "Lu", "Lu", "Se", "Se", "Cd", "Se", "Se", "Cd", "Lu", "Lu", "Lu", "Lu", "Lu", "Se", "Lu", "Se", "Lu", "Se", "Se", "Cd", "Cd", "Cd", "Lu", "Se", "Se", "Cd", "Se", "Cd", "Cd", "Cd", "Se", "Cd", "Se", "Cd", "Se", "Cd", "Se", "Cd", "Se", "Cd", "Se", "Cd", "Se", "Cd", "Se", "Cd", "Se", "Cd", "Se", "Cd", "Se", "Cd", "Se", "Cd", "Se", "Cd", "Se", "Cd", "Se", "Cd", "Se", "Cd", "Se", "Cd", "Se", "Cd", "Se", "Cd", "Se", "Cd", "Se", "Cd", "Se", "Cd", "Se", "Cd", "Se", "Se", "Se", "Cd", "Se", "Cd", "Cd", "Lu", "Cd", "Se", "Lu", "Se", "Se", "Lu", "Cd", "Lu", "Se", "Se", "Lu", "Lu", "Lu", "Lu", "Se", "Se", "Cd", "Se", "Cd", "Lu", "Lu", "Lu", "Lu", "Lu", "Lu", "Lu", "Lu", "Lu", "Lu", "Lu", "Lu", "Lu", "Lu", "Lu", "Lu", "Lu", "Lu", "Lu", "Lu", "Lu", "Lu", "Lu", "Lu"], "cartesian_positions_angstrom": [[2.787, 5.054, -16.642], [1.576, 8.794, -16.291], [-3.887, 5.108, -16.27], [-5.057, 8.493, -16.027], [-8.222, 7.586, -16.036], [-2.81, 11.145, -15.878], [-0.344, 3.989, -15.627], [-1.795, 7.734, -15.563], [0.926, 6.428, -15.04], [-5.187, 10.761, -14.325], [-0.544, 10.05, -14.117], [-2.118, 5.213, -13.974], [-0.998, 1.768, -13.97], [-6.712, 6.184, -13.918], [-7.024, 9.157, -13.045], [3.238, 6.132, -13.049], [-4.06, 6.597, -12.863], [-3.251, 9.765, -12.64], [-0.333, 6.989, -12.594], [0.796, 4.523, -11.924], [-1.728, 3.324, -11.795], [-4.377, 4.155, -11.476], [-2.38, 12.509, -10.857], [1.642, 7.918, -10.818], [-2.288, 7.724, -10.763], [-5.451, 8.274, -10.698], [0.245, 0.753, -10.632], [-5.184, 11.198, -10.602], [-0.392, 9.348, -9.574], [-2.202, 4.041, -8.55], [-2.122, 11.223, -8.325], [-6.595, 7.277, -8.309], [2.173, 4.278, -8.177], [2.157, 6.876, -8.104], [-2.424, 6.675, -8.16], [0.081, 10.768, -6.797], [-0.146, 7.93, -7.125], [-4.363, 10.572, -6.85], [-4.366, 7.877, -6.896], [-0.068, 3.508, -6.897], [-0.097, 0.843, -6.896], [0.0, 7.088, -4.391], [0.0, 4.424, -4.391], [-4.346, 7.088, -4.391], [-4.346, 4.424, -4.391], [-4.346, 14.177, -4.391], [-4.346, 11.513, -4.391], [-2.173, 3.544, -3.136], [2.173, 7.968, -3.136], [-2.173, 10.633, -3.136], [-2.173, 7.968, -3.136], [-6.519, 10.633, -3.136], [-6.519, 7.968, -3.136], [2.173, 7.088, -0.627], [2.173, 4.424, -0.627], [-2.173, 7.088, -0.627], [-2.173, 4.424, -0.627], [-6.519, 7.088, -0.627], [-2.173, 11.513, -0.627], [0.0, 3.544, 0.627], [0.0, 0.879, 0.627], [0.0, 10.633, 0.627], [0.0, 7.968, 0.627], [-4.346, 10.633, 0.627], [-4.346, 7.968, 0.627], [-4.346, 14.177, 3.136], [-4.346, 11.513, 3.136], [0.0, 7.088, 3.136], [0.0, 4.424, 3.136], [-4.346, 7.088, 3.136], [-4.346, 4.424, 3.136], [-6.519, 10.633, 4.391], [-6.519, 7.968, 4.391], [-2.173, 3.544, 4.391], [2.173, 7.968, 4.391], [-2.173, 10.633, 4.391], [-2.173, 7.968, 4.391], [-6.752, 7.036, 6.831], [-2.619, 11.459, 6.88], [2.425, 7.178, 6.876], [2.334, 4.582, 6.78], [-1.976, 7.083, 6.847], [-2.169, 4.276, 7.046], [0.065, 1.333, 8.205], [-4.282, 7.345, 8.172], [-4.66, 4.624, 7.969], [0.152, 8.006, 8.401], [-4.678, 10.529, 8.588], [0.394, 4.429, 8.505], [-2.082, 2.537, 9.282], [-6.263, 8.779, 10.436], [-1.419, 11.618, 10.584], [-4.02, 6.728, 10.877], [3.858, 5.881, 10.878], [-2.212, 4.725, 11.118], [-0.27, 6.757, 10.907], [1.513, 4.226, 11.063], [-3.931, 10.458, 11.559], [1.648, 8.629, 11.838], [-2.179, 8.386, 12.137], [-6.98, 6.538, 12.266], [-0.163, 10.55, 12.826], [-0.587, 3.368, 13.005], [2.337, 6.266, 13.157], [-2.71, 11.355, 13.892], [-0.263, 6.05, 13.959], [-6.031, 10.225, 13.925], [0.181, 0.76, 14.028], [-4.62, 6.524, 14.112], [-3.31, 8.976, 15.25], [-2.302, 5.121, 15.546], [-4.429, 12.565, 15.698], [-1.284, 1.975, 15.965], [-0.07, 7.992, 16.059], [0.995, 4.529, 16.159], [-6.594, 8.097, 16.154], [-5.455, 4.336, 16.194], [-5.149, 10.318, 18.078], [2.356, 6.833, 18.173], [-3.094, 3.278, 18.325], [-4.062, 6.79, 17.989], [0.249, 2.295, 18.809], [-0.894, 5.835, 18.638], [-1.96, 9.31, 18.58], [-3.015, 12.902, 18.613], [1.584, 4.732, 20.558], [0.576, 8.216, 20.767], [-4.951, 4.666, 20.763], [-5.899, 8.026, 20.574], [-1.682, 3.738, 21.324], [-2.699, 7.176, 21.147], [-3.818, 10.68, 21.102], [3.843, 7.115, 21.162]]}, "structure_relaxed_in_r2scan": {"lattice_angstrom": [[4.346, 7.089, 0.0], [-8.692, 7.089, 0.0], [-1.926, -2.61, 39.77]], "species": ["Lu", "Lu", "Lu", "Lu", "Lu", "Lu", "Lu", "Lu", "Se", "Se", "Cd", "Se", "Se", "Cd", "Lu", "Lu", "Lu", "Lu", "Lu", "Se", "Lu", "Se", "Lu", "Se", "Se", "Cd", "Cd", "Cd", "Lu", "Se", "Se", "Cd", "Se", "Cd", "Cd", "Cd", "Se", "Cd", "Se", "Cd", "Se", "Cd", "Se", "Cd", "Se", "Cd", "Se", "Cd", "Se", "Cd", "Se", "Cd", "Se", "Cd", "Se", "Cd", "Se", "Cd", "Se", "Cd", "Se", "Cd", "Se", "Cd", "Se", "Cd", "Se", "Cd", "Se", "Cd", "Se", "Cd", "Se", "Cd", "Se", "Cd", "Se", "Cd", "Se", "Cd", "Se", "Cd", "Se", "Se", "Se", "Cd", "Se", "Cd", "Cd", "Lu", "Cd", "Se", "Lu", "Se", "Se", "Lu", "Cd", "Lu", "Se", "Se", "Lu", "Lu", "Lu", "Lu", "Se", "Se", "Cd", "Se", "Cd", "Lu", "Lu", "Lu", "Lu", "Lu", "Lu", "Lu", "Lu", "Lu", "Lu", "Lu", "Lu", "Lu", "Lu", "Lu", "Lu", "Lu", "Lu", "Lu", "Lu", "Lu", "Lu", "Lu", "Lu"], "cartesian_positions_angstrom": [[2.722, 5.005, -16.561], [1.584, 8.663, -16.369], [-3.901, 5.102, -16.316], [-5.017, 8.586, -16.066], [-8.229, 7.625, -16.072], [-2.825, 11.229, -15.896], [-0.481, 3.972, -15.788], [-1.8, 7.697, -15.582], [0.883, 6.364, -14.949], [-5.119, 10.766, -14.219], [-0.478, 9.965, -14.224], [-2.172, 5.146, -13.964], [-1.024, 1.772, -13.997], [-6.814, 6.235, -13.827], [-7.074, 9.262, -13.068], [3.205, 6.174, -13.009], [-4.088, 6.629, -12.894], [-3.066, 9.762, -12.691], [-0.372, 6.923, -12.566], [0.752, 4.511, -11.778], [-1.762, 3.296, -11.801], [-4.448, 4.13, -11.449], [-2.362, 12.541, -10.756], [1.58, 7.919, -10.835], [-2.304, 7.726, -10.76], [-5.428, 8.267, -10.771], [0.214, 0.78, -10.634], [-5.119, 11.159, -10.613], [-0.432, 9.318, -9.577], [-2.163, 4.085, -8.552], [-2.096, 11.208, -8.281], [-6.632, 7.359, -8.345], [2.209, 4.27, -8.162], [2.226, 6.874, -8.204], [-2.394, 6.71, -8.157], [0.153, 10.735, -6.817], [-0.085, 7.914, -7.118], [-4.328, 10.555, -6.864], [-4.392, 7.872, -6.889], [-0.049, 3.526, -6.937], [-0.11, 0.871, -6.859], [0.0, 7.088, -4.391], [0.0, 4.424, -4.391], [-4.346, 7.088, -4.391], [-4.346, 4.424, -4.391], [-4.346, 14.177, -4.391], [-4.346, 11.513, -4.391], [-2.173, 3.544, -3.136], [2.173, 7.968, -3.136], [-2.173, 10.633, -3.136], [-2.173, 7.968, -3.136], [-6.519, 10.633, -3.136], [-6.519, 7.968, -3.136], [2.173, 7.088, -0.627], [2.173, 4.424, -0.627], [-2.173, 7.088, -0.627], [-2.173, 4.424, -0.627], [-6.519, 7.088, -0.627], [-2.173, 11.513, -0.627], [0.0, 3.544, 0.627], [0.0, 0.879, 0.627], [0.0, 10.633, 0.627], [0.0, 7.968, 0.627], [-4.346, 10.633, 0.627], [-4.346, 7.968, 0.627], [-4.346, 14.177, 3.136], [-4.346, 11.513, 3.136], [0.0, 7.088, 3.136], [0.0, 4.424, 3.136], [-4.346, 7.088, 3.136], [-4.346, 4.424, 3.136], [-6.519, 10.633, 4.391], [-6.519, 7.968, 4.391], [-2.173, 3.544, 4.391], [2.173, 7.968, 4.391], [-2.173, 10.633, 4.391], [-2.173, 7.968, 4.391], [-6.777, 6.973, 6.823], [-2.643, 11.412, 6.863], [2.401, 7.14, 6.897], [2.424, 4.537, 6.767], [-2.002, 7.097, 6.875], [-2.21, 4.308, 6.974], [0.054, 1.285, 8.17], [-4.341, 7.298, 8.125], [-4.688, 4.513, 7.987], [0.161, 8.081, 8.314], [-4.689, 10.369, 8.636], [0.393, 4.416, 8.414], [-1.997, 2.595, 9.228], [-6.399, 8.756, 10.563], [-1.397, 11.57, 10.59], [-4.036, 6.702, 10.811], [3.956, 5.808, 10.861], [-2.163, 4.722, 11.067], [-0.25, 6.762, 10.769], [1.548, 4.316, 10.95], [-3.977, 10.373, 11.589], [1.668, 8.6, 11.701], [-2.157, 8.34, 11.937], [-6.964, 6.413, 12.373], [-0.113, 10.497, 12.78], [-0.382, 3.518, 13.02], [2.333, 6.304, 13.084], [-2.735, 11.206, 13.916], [-0.253, 6.215, 13.971], [-5.929, 10.317, 14.11], [0.179, 0.781, 13.967], [-4.531, 6.622, 14.1], [-3.27, 8.989, 15.563], [-2.218, 5.189, 15.606], [-4.374, 12.638, 15.724], [-1.201, 2.037, 15.963], [-0.028, 8.025, 16.178], [1.033, 4.621, 16.152], [-6.563, 8.157, 16.132], [-5.363, 4.413, 16.167], [-5.194, 10.382, 18.161], [2.403, 6.838, 18.272], [-3.082, 3.266, 18.398], [-4.109, 6.839, 18.144], [0.276, 2.311, 18.841], [-0.924, 5.842, 18.706], [-1.976, 9.412, 18.713], [-2.982, 12.96, 18.689], [1.503, 4.686, 20.777], [0.481, 8.214, 20.944], [-4.945, 4.68, 20.961], [-5.956, 8.126, 20.833], [-1.699, 3.704, 21.437], [-2.75, 7.221, 21.354], [-3.862, 10.77, 21.275], [3.796, 7.179, 21.348]]}}, {"contact_face": "(10-11)", "contact_strains_percent": [4.1, 0.8], "area_angstrom2": 92.4, "formula": "Cd37Lu44Se46", "electron_barrier_eV": -0.55, "hole_barrier_eV": 1.96, "interface_energy_J_per_m2": -2.61, "rough_electron_barriers_at_the_semiconductors_upper_and_lower_faces_from_the_field_in_its_middle_eV": [-0.6, -0.49], "depth_of_the_deepest_atom_whose_bonding_differs_from_the_bulks_angstrom": 5.2, "k_mesh": [4, 2, 1], "largest_force_eV_per_angstrom": 0.068, "relaxation_settled": true, "thickest_mixed_layer_angstrom": 5.5, "contact_atoms": 44, "contact_atoms_over_3.6_angstrom_from_the_semiconductors": 14, "structure_from_the_learned_potential": {"lattice_angstrom": [[0.0, 7.089, 0.0], [-13.038, 0.0, 0.0], [4.257, -0.908, 37.937]], "species": ["Lu", "Lu", "Lu", "Lu", "Lu", "Lu", "Lu", "Lu", "Se", "Se", "Lu", "Se", "Lu", "Lu", "Lu", "Lu", "Lu", "Lu", "Se", "Cd", "Se", "Se", "Cd", "Se", "Se", "Cd", "Cd", "Lu", "Cd", "Se", "Se", "Se", "Cd", "Cd", "Cd", "Se", "Cd", "Se", "Cd", "Se", "Cd", "Se", "Cd", "Se", "Cd", "Se", "Cd", "Se", "Cd", "Se", "Cd", "Se", "Cd", "Se", "Cd", "Se", "Cd", "Se", "Cd", "Se", "Cd", "Se", "Cd", "Se", "Cd", "Se", "Cd", "Se", "Cd", "Se", "Cd", "Se", "Cd", "Se", "Cd", "Se", "Cd", "Se", "Cd", "Se", "Cd", "Se", "Se", "Cd", "Cd", "Se", "Se", "Lu", "Cd", "Lu", "Se", "Se", "Se", "Lu", "Lu", "Cd", "Cd", "Se", "Se", "Cd", "Lu", "Se", "Se", "Se", "Lu", "Lu", "Lu", "Lu", "Lu", "Lu", "Lu", "Lu", "Lu", "Lu", "Lu", "Lu", "Lu", "Lu", "Lu", "Lu", "Lu", "Lu", "Lu", "Lu", "Lu", "Lu", "Lu"], "cartesian_positions_angstrom": [[-5.188, 2.895, -17.084], [-5.202, 6.408, -17.114], [-11.713, 4.492, -15.86], [-11.887, 1.028, -16.01], [-2.214, 4.609, -16.376], [-8.778, 6.438, -15.863], [-8.648, 2.824, -15.725], [-2.436, 0.884, -16.261], [-6.613, 4.749, -15.126], [-3.712, 2.84, -14.743], [-0.767, 6.39, -13.935], [-8.133, 0.945, -13.638], [-1.209, 2.753, -13.599], [-4.019, 5.534, -13.889], [-5.505, 1.968, -12.83], [-10.598, 2.395, -12.989], [-6.858, 5.93, -12.256], [-10.354, 6.165, -12.951], [0.735, 4.418, -12.793], [-2.946, 0.533, -11.843], [-4.96, 4.246, -11.506], [-8.829, 4.16, -11.756], [-0.048, 0.857, -11.386], [-6.521, 0.846, -10.439], [-10.428, 0.72, -10.643], [-2.123, 2.53, -10.118], [-2.052, 5.001, -11.383], [-8.556, 2.496, -9.544], [-2.191, -0.082, -8.771], [-10.824, 4.088, -8.383], [-6.66, 4.137, -8.206], [-2.203, 4.289, -8.112], [-6.394, 6.773, -7.969], [-10.936, 6.728, -8.052], [-8.826, 3.63, -6.727], [-8.701, 0.834, -7.078], [-4.41, 3.361, -6.843], [-4.227, 0.702, -6.952], [-13.0, 3.362, -6.866], [-13.102, 0.679, -7.013], [-4.346, 7.088, -4.391], [-4.346, 4.424, -4.391], [-13.038, 7.088, -4.391], [-13.038, 4.424, -4.391], [-8.692, 7.088, -4.391], [-8.692, 4.424, -4.391], [-6.519, 3.544, -3.136], [-6.519, 0.879, -3.136], [-2.173, 3.544, -3.136], [-2.173, 0.879, -3.136], [-10.865, 3.544, -3.136], [-10.865, 0.879, -3.136], [-2.173, 7.088, -0.627], [-2.173, 4.424, -0.627], [-10.865, 7.088, -0.627], [-10.865, 4.424, -0.627], [-6.519, 7.088, -0.627], [-6.519, 4.424, -0.627], [-4.346, 3.544, 0.627], [-4.346, 0.879, 0.627], [-13.038, 3.544, 0.627], [-13.038, 0.879, 0.627], [-8.692, 3.544, 0.627], [-8.692, 0.879, 0.627], [-13.038, 7.088, 3.136], [-13.038, 4.424, 3.136], [-8.692, 7.088, 3.136], [-8.692, 4.424, 3.136], [-4.346, 7.088, 3.136], [-4.346, 4.424, 3.136], [-2.173, 3.544, 4.391], [-2.173, 0.879, 4.391], [-10.865, 3.544, 4.391], [-10.865, 0.879, 4.391], [-6.519, 3.544, 4.391], [-6.519, 0.879, 4.391], [-10.966, 7.089, 6.903], [-10.735, 4.44, 6.831], [-6.384, 6.967, 6.792], [-6.862, 4.375, 6.992], [-2.229, 7.205, 6.863], [-2.158, 4.468, 7.219], [-8.683, 1.209, 7.412], [-12.873, 3.298, 7.82], [-4.67, 3.52, 8.092], [-4.352, 0.904, 8.287], [-0.102, 0.654, 8.491], [-9.066, 3.514, 8.855], [-7.82, 7.126, 9.616], [-1.551, 5.375, 10.059], [-12.013, 4.401, 10.184], [-4.247, 4.816, 10.391], [-10.162, 1.557, 10.64], [-4.907, 0.279, 10.972], [-12.872, 1.941, 11.134], [-7.674, 5.108, 11.406], [-7.292, 2.238, 11.351], [-2.033, 0.275, 11.848], [-1.558, 3.701, 12.409], [-5.259, 3.619, 12.683], [-9.567, 0.131, 12.939], [-11.602, 5.524, 13.554], [-5.081, 0.091, 13.73], [-11.698, 1.855, 13.631], [-2.989, 5.45, 13.932], [-9.839, 3.628, 12.706], [-3.01, 1.92, 14.012], [-7.05, 1.936, 14.508], [-7.09, 5.422, 14.545], [-0.178, 0.111, 15.078], [-0.154, 3.728, 14.955], [-10.321, 1.939, 16.098], [-10.334, 5.446, 16.103], [-4.662, 3.678, 16.474], [-4.709, 0.156, 16.539], [-1.859, 1.936, 17.234], [-1.891, 5.46, 17.205], [-7.798, 3.654, 17.214], [-7.873, 0.149, 17.203], [-12.2, 3.719, 18.399], [-12.206, 0.162, 18.415], [-6.087, 5.461, 19.24], [-6.084, 1.896, 19.342], [-3.392, 3.708, 19.51], [-3.364, 0.178, 19.519], [-9.361, 5.44, 19.458], [-9.424, 1.868, 19.486]]}, "structure_relaxed_in_r2scan": {"lattice_angstrom": [[0.0, 7.089, 0.0], [-13.038, 0.0, 0.0], [4.206, -0.958, 38.074]], "species": ["Lu", "Lu", "Lu", "Lu", "Lu", "Lu", "Lu", "Lu", "Se", "Se", "Lu", "Se", "Lu", "Lu", "Lu", "Lu", "Lu", "Lu", "Se", "Cd", "Se", "Se", "Cd", "Se", "Se", "Cd", "Cd", "Lu", "Cd", "Se", "Se", "Se", "Cd", "Cd", "Cd", "Se", "Cd", "Se", "Cd", "Se", "Cd", "Se", "Cd", "Se", "Cd", "Se", "Cd", "Se", "Cd", "Se", "Cd", "Se", "Cd", "Se", "Cd", "Se", "Cd", "Se", "Cd", "Se", "Cd", "Se", "Cd", "Se", "Cd", "Se", "Cd", "Se", "Cd", "Se", "Cd", "Se", "Cd", "Se", "Cd", "Se", "Cd", "Se", "Cd", "Se", "Cd", "Se", "Se", "Cd", "Cd", "Se", "Se", "Lu", "Cd", "Lu", "Se", "Se", "Se", "Lu", "Lu", "Cd", "Cd", "Se", "Se", "Cd", "Lu", "Se", "Se", "Se", "Lu", "Lu", "Lu", "Lu", "Lu", "Lu", "Lu", "Lu", "Lu", "Lu", "Lu", "Lu", "Lu", "Lu", "Lu", "Lu", "Lu", "Lu", "Lu", "Lu", "Lu", "Lu", "Lu"], "cartesian_positions_angstrom": [[-5.171, 2.918, -17.108], [-5.167, 6.429, -17.154], [-11.657, 4.547, -15.905], [-11.875, 1.064, -16.084], [-2.237, 4.626, -16.431], [-8.726, 6.492, -15.895], [-8.595, 2.898, -15.77], [-2.431, 0.872, -16.302], [-6.574, 4.811, -15.111], [-3.716, 2.807, -14.737], [-0.74, 6.378, -14.014], [-8.116, 0.967, -13.626], [-1.214, 2.734, -13.619], [-3.976, 5.482, -13.857], [-5.427, 1.881, -12.758], [-10.487, 2.472, -13.017], [-6.892, 5.878, -12.312], [-10.392, 6.221, -12.951], [0.746, 4.407, -12.813], [-2.917, 0.479, -11.834], [-5.0, 4.218, -11.527], [-8.886, 4.268, -11.59], [-0.025, 0.908, -11.455], [-6.593, 0.798, -10.433], [-10.428, 0.78, -10.624], [-2.174, 2.494, -10.135], [-2.009, 4.946, -11.434], [-8.556, 2.504, -9.572], [-2.251, -0.071, -8.841], [-10.838, 4.103, -8.346], [-6.667, 4.125, -8.174], [-2.203, 4.3, -8.121], [-6.407, 6.77, -7.99], [-10.941, 6.75, -8.063], [-8.833, 3.587, -6.728], [-8.711, 0.819, -7.033], [-4.396, 3.354, -6.889], [-4.26, 0.697, -6.915], [-13.021, 3.353, -6.904], [-13.104, 0.678, -6.979], [-4.346, 7.088, -4.391], [-4.346, 4.424, -4.391], [-13.038, 7.088, -4.391], [-13.038, 4.424, -4.391], [-8.692, 7.088, -4.391], [-8.692, 4.424, -4.391], [-6.519, 3.544, -3.136], [-6.519, 0.879, -3.136], [-2.173, 3.544, -3.136], [-2.173, 0.879, -3.136], [-10.865, 3.544, -3.136], [-10.865, 0.879, -3.136], [-2.173, 7.088, -0.627], [-2.173, 4.424, -0.627], [-10.865, 7.088, -0.627], [-10.865, 4.424, -0.627], [-6.519, 7.088, -0.627], [-6.519, 4.424, -0.627], [-4.346, 3.544, 0.627], [-4.346, 0.879, 0.627], [-13.038, 3.544, 0.627], [-13.038, 0.879, 0.627], [-8.692, 3.544, 0.627], [-8.692, 0.879, 0.627], [-13.038, 7.088, 3.136], [-13.038, 4.424, 3.136], [-8.692, 7.088, 3.136], [-8.692, 4.424, 3.136], [-4.346, 7.088, 3.136], [-4.346, 4.424, 3.136], [-2.173, 3.544, 4.391], [-2.173, 0.879, 4.391], [-10.865, 3.544, 4.391], [-10.865, 0.879, 4.391], [-6.519, 3.544, 4.391], [-6.519, 0.879, 4.391], [-11.046, 7.091, 6.956], [-10.788, 4.452, 6.812], [-6.45, 7.008, 6.852], [-6.88, 4.402, 6.955], [-2.354, 7.157, 6.928], [-2.223, 4.418, 7.02], [-8.783, 1.285, 7.324], [-12.963, 3.374, 7.853], [-4.692, 3.561, 8.104], [-4.458, 0.943, 8.329], [-0.176, 0.689, 8.528], [-9.093, 3.532, 8.88], [-7.939, 7.155, 9.56], [-1.334, 5.49, 10.252], [-11.873, 4.41, 10.142], [-3.995, 4.908, 10.285], [-10.168, 1.514, 10.619], [-5.263, 0.098, 10.992], [-12.801, 1.974, 11.169], [-7.691, 5.159, 11.382], [-7.293, 2.333, 11.252], [-1.676, 0.214, 12.187], [-1.49, 3.698, 12.359], [-5.198, 3.682, 12.514], [-9.535, 0.11, 12.893], [-11.548, 5.477, 13.554], [-5.005, 0.07, 13.699], [-11.618, 1.86, 13.646], [-2.95, 5.41, 13.929], [-9.747, 3.612, 12.746], [-3.024, 1.971, 13.944], [-6.931, 1.954, 14.425], [-7.031, 5.405, 14.458], [-0.214, 0.11, 14.948], [-0.139, 3.712, 14.971], [-10.344, 1.912, 16.15], [-10.372, 5.458, 16.139], [-4.675, 3.686, 16.473], [-4.652, 0.155, 16.478], [-1.858, 1.948, 17.186], [-1.866, 5.46, 17.143], [-7.784, 3.655, 17.209], [-7.805, 0.114, 17.21], [-12.243, 3.704, 18.471], [-12.254, 0.156, 18.507], [-6.074, 5.455, 19.312], [-6.073, 1.889, 19.419], [-3.391, 3.721, 19.489], [-3.333, 0.167, 19.521], [-9.349, 5.412, 19.528], [-9.416, 1.843, 19.525]]}}, {"contact_face": "(0001)", "contact_strains_percent": [7.0, 0.8], "area_angstrom2": 92.4, "formula": "Cd39Lu47Se46", "electron_barrier_eV": -0.21, "hole_barrier_eV": 1.63, "interface_energy_J_per_m2": -2.75, "depth_of_the_deepest_atom_whose_bonding_differs_from_the_bulks_angstrom": 3.8, "k_mesh": [4, 2, 1], "largest_force_eV_per_angstrom": 0.063, "relaxation_settled": true, "thickest_mixed_layer_angstrom": 3.8, "contact_atoms": 47, "contact_atoms_over_3.6_angstrom_from_the_semiconductors": 17, "structure_from_the_learned_potential": {"lattice_angstrom": [[0.0, 7.089, 0.0], [-13.038, 0.0, 0.0], [1.465, 2.36, 40.056]], "species": ["Lu", "Lu", "Lu", "Lu", "Lu", "Lu", "Lu", "Lu", "Se", "Se", "Se", "Se", "Se", "Lu", "Lu", "Lu", "Lu", "Se", "Se", "Cd", "Cd", "Lu", "Lu", "Cd", "Se", "Lu", "Cd", "Cd", "Se", "Se", "Cd", "Se", "Cd", "Cd", "Se", "Cd", "Se", "Cd", "Se", "Cd", "Se", "Cd", "Se", "Cd", "Se", "Cd", "Se", "Cd", "Se", "Cd", "Se", "Cd", "Se", "Cd", "Se", "Cd", "Se", "Cd", "Se", "Cd", "Se", "Cd", "Se", "Cd", "Se", "Cd", "Se", "Cd", "Se", "Cd", "Se", "Cd", "Se", "Cd", "Se", "Cd", "Se", "Cd", "Se", "Cd", "Se", "Se", "Cd", "Cd", "Cd", "Se", "Se", "Cd", "Cd", "Cd", "Cd", "Cd", "Lu", "Lu", "Se", "Se", "Se", "Lu", "Lu", "Lu", "Lu", "Lu", "Lu", "Se", "Se", "Se", "Se", "Se", "Lu", "Lu", "Lu", "Lu", "Lu", "Lu", "Lu", "Lu", "Lu", "Lu", "Lu", "Lu", "Lu", "Lu", "Lu", "Lu", "Lu", "Lu", "Lu", "Lu", "Lu", "Lu", "Lu", "Lu"], "cartesian_positions_angstrom": [[-10.742, 4.3, -16.111], [-4.037, 0.387, -15.981], [-4.125, 3.989, -15.977], [-0.956, 5.673, -15.881], [-10.441, 0.843, -15.808], [-7.223, 2.24, -15.818], [-7.39, 5.776, -15.65], [-0.738, 2.19, -15.625], [-6.01, 0.409, -13.943], [-2.15, 3.992, -13.926], [-2.002, 0.31, -13.826], [-9.733, 5.686, -13.886], [-6.096, 3.936, -13.792], [-12.236, 6.959, -13.278], [-11.27, 3.152, -13.08], [-4.014, 2.183, -13.078], [-8.54, 0.84, -12.814], [-12.565, 4.976, -11.38], [-8.966, 3.072, -11.317], [-0.91, 1.772, -11.275], [-4.7, 6.778, -11.086], [-2.289, 4.943, -11.193], [-6.35, 4.1, -10.922], [-11.164, 1.077, -10.716], [-7.586, 6.6, -10.592], [-10.048, 5.343, -10.325], [-3.587, 2.24, -10.212], [-2.083, 0.212, -8.702], [-2.217, 4.435, -8.444], [-6.454, 4.228, -8.161], [-10.992, 0.239, -8.115], [-10.853, 4.476, -7.947], [-6.546, 6.915, -7.906], [-8.662, 3.489, -6.826], [-8.708, 0.862, -6.861], [-4.258, 3.474, -6.846], [-4.284, 0.802, -6.996], [-13.167, 3.555, -6.906], [-13.222, 0.912, -6.879], [-4.346, 7.088, -4.391], [-4.346, 4.424, -4.391], [-13.038, 7.088, -4.391], [-13.038, 4.424, -4.391], [-8.692, 7.088, -4.391], [-8.692, 4.424, -4.391], [-6.519, 3.544, -3.136], [-6.519, 0.879, -3.136], [-2.173, 3.544, -3.136], [-2.173, 0.879, -3.136], [-10.865, 3.544, -3.136], [-10.865, 0.879, -3.136], [-2.173, 7.088, -0.627], [-2.173, 4.424, -0.627], [-10.865, 7.088, -0.627], [-10.865, 4.424, -0.627], [-6.519, 7.088, -0.627], [-6.519, 4.424, -0.627], [-4.346, 3.544, 0.627], [-4.346, 0.879, 0.627], [-13.038, 3.544, 0.627], [-13.038, 0.879, 0.627], [-8.692, 3.544, 0.627], [-8.692, 0.879, 0.627], [-13.038, 7.088, 3.136], [-13.038, 4.424, 3.136], [-8.692, 7.088, 3.136], [-8.692, 4.424, 3.136], [-4.346, 7.088, 3.136], [-4.346, 4.424, 3.136], [-2.173, 3.544, 4.391], [-2.173, 0.879, 4.391], [-10.865, 3.544, 4.391], [-10.865, 0.879, 4.391], [-6.519, 3.544, 4.391], [-6.519, 0.879, 4.391], [-10.736, 7.115, 6.921], [-10.943, 4.405, 6.928], [-6.587, 7.2, 6.899], [-6.578, 4.545, 6.839], [-2.112, 7.048, 6.868], [-2.208, 4.386, 6.847], [-4.346, 0.99, 8.063], [-8.737, 3.92, 8.333], [-0.1, 3.782, 8.406], [-4.39, 4.072, 8.336], [-8.667, 1.048, 8.39], [-12.963, 0.179, 8.51], [-5.952, 2.269, 9.952], [-4.695, 6.369, 10.197], [-2.274, 4.748, 10.423], [-7.633, 5.387, 10.512], [-0.409, 1.845, 10.619], [-12.409, 5.692, 10.796], [-8.766, 2.311, 11.013], [-10.1, 7.036, 11.523], [-3.39, 2.273, 11.58], [-11.066, 3.52, 12.236], [-5.338, 4.389, 12.345], [-2.181, 6.924, 12.645], [-5.652, 0.909, 12.686], [-1.283, 3.339, 13.178], [-11.827, 1.055, 13.358], [-9.242, 5.229, 13.396], [-7.425, 2.821, 13.673], [-0.06, 5.886, 14.237], [-3.433, 4.722, 14.319], [-6.794, 6.159, 14.312], [-3.59, 1.116, 14.593], [-8.136, 1.029, 15.93], [-1.188, 1.129, 16.028], [-11.271, 2.959, 16.085], [-4.68, 2.923, 16.244], [-4.733, 6.371, 16.25], [-11.094, 6.427, 16.287], [-7.942, 4.535, 16.368], [-1.417, 4.628, 16.384], [-12.334, 4.593, 18.89], [-12.387, 1.102, 18.842], [-9.22, 2.82, 18.836], [-5.824, 4.647, 18.904], [-9.069, 6.447, 18.897], [-6.002, 1.135, 18.785], [-2.622, 2.805, 18.874], [-2.58, 6.408, 18.888], [-1.366, 4.578, 21.541], [-1.386, 1.05, 21.494], [-11.148, 2.777, 21.639], [-7.909, 4.729, 21.498], [-11.306, 6.304, 21.49], [-7.87, 1.232, 21.511], [-4.69, 2.873, 21.506], [-4.733, 6.476, 21.506]]}, "structure_relaxed_in_r2scan": {"lattice_angstrom": [[0.0, 7.089, 0.0], [-13.038, 0.0, 0.0], [1.439, 2.447, 40.17]], "species": ["Lu", "Lu", "Lu", "Lu", "Lu", "Lu", "Lu", "Lu", "Se", "Se", "Se", "Se", "Se", "Lu", "Lu", "Lu", "Lu", "Se", "Se", "Cd", "Cd", "Lu", "Lu", "Cd", "Se", "Lu", "Cd", "Cd", "Se", "Se", "Cd", "Se", "Cd", "Cd", "Se", "Cd", "Se", "Cd", "Se", "Cd", "Se", "Cd", "Se", "Cd", "Se", "Cd", "Se", "Cd", "Se", "Cd", "Se", "Cd", "Se", "Cd", "Se", "Cd", "Se", "Cd", "Se", "Cd", "Se", "Cd", "Se", "Cd", "Se", "Cd", "Se", "Cd", "Se", "Cd", "Se", "Cd", "Se", "Cd", "Se", "Cd", "Se", "Cd", "Se", "Cd", "Se", "Se", "Cd", "Cd", "Cd", "Se", "Se", "Cd", "Cd", "Cd", "Cd", "Cd", "Lu", "Lu", "Se", "Se", "Se", "Lu", "Lu", "Lu", "Lu", "Lu", "Lu", "Se", "Se", "Se", "Se", "Se", "Lu", "Lu", "Lu", "Lu", "Lu", "Lu", "Lu", "Lu", "Lu", "Lu", "Lu", "Lu", "Lu", "Lu", "Lu", "Lu", "Lu", "Lu", "Lu", "Lu", "Lu", "Lu", "Lu", "Lu"], "cartesian_positions_angstrom": [[-10.74, 4.198, -16.116], [-4.039, 0.323, -15.957], [-4.103, 3.939, -15.995], [-0.962, 5.626, -15.832], [-10.442, 0.759, -15.87], [-7.164, 2.224, -15.833], [-7.406, 5.785, -15.655], [-0.735, 2.126, -15.576], [-6.012, 0.389, -13.924], [-2.197, 3.94, -13.942], [-2.033, 0.202, -13.64], [-9.727, 5.68, -13.924], [-6.037, 3.943, -13.814], [-12.17, 6.955, -13.23], [-11.239, 3.13, -13.044], [-4.026, 2.143, -13.065], [-8.55, 0.806, -12.767], [-12.562, 4.958, -11.359], [-8.924, 3.109, -11.321], [-0.848, 1.91, -11.302], [-4.724, 6.951, -10.818], [-2.262, 5.129, -11.404], [-6.343, 4.192, -11.0], [-11.141, 1.06, -10.735], [-7.623, 6.609, -10.542], [-10.069, 5.352, -10.285], [-3.465, 2.479, -10.241], [-2.169, 0.262, -8.752], [-2.252, 4.466, -8.508], [-6.422, 4.217, -8.197], [-11.093, 0.294, -8.12], [-10.841, 4.52, -7.891], [-6.58, 6.881, -7.832], [-8.628, 3.491, -6.855], [-8.743, 0.864, -6.848], [-4.249, 3.467, -6.867], [-4.31, 0.786, -6.959], [-13.192, 3.594, -6.963], [-13.317, 0.945, -6.851], [-4.346, 7.088, -4.391], [-4.346, 4.424, -4.391], [-13.038, 7.088, -4.391], [-13.038, 4.424, -4.391], [-8.692, 7.088, -4.391], [-8.692, 4.424, -4.391], [-6.519, 3.544, -3.136], [-6.519, 0.879, -3.136], [-2.173, 3.544, -3.136], [-2.173, 0.879, -3.136], [-10.865, 3.544, -3.136], [-10.865, 0.879, -3.136], [-2.173, 7.088, -0.627], [-2.173, 4.424, -0.627], [-10.865, 7.088, -0.627], [-10.865, 4.424, -0.627], [-6.519, 7.088, -0.627], [-6.519, 4.424, -0.627], [-4.346, 3.544, 0.627], [-4.346, 0.879, 0.627], [-13.038, 3.544, 0.627], [-13.038, 0.879, 0.627], [-8.692, 3.544, 0.627], [-8.692, 0.879, 0.627], [-13.038, 7.088, 3.136], [-13.038, 4.424, 3.136], [-8.692, 7.088, 3.136], [-8.692, 4.424, 3.136], [-4.346, 7.088, 3.136], [-4.346, 4.424, 3.136], [-2.173, 3.544, 4.391], [-2.173, 0.879, 4.391], [-10.865, 3.544, 4.391], [-10.865, 0.879, 4.391], [-6.519, 3.544, 4.391], [-6.519, 0.879, 4.391], [-10.694, 7.092, 6.927], [-10.979, 4.401, 6.864], [-6.57, 7.144, 6.894], [-6.628, 4.491, 6.815], [-2.116, 7.006, 6.869], [-2.248, 4.353, 6.87], [-4.35, 0.932, 8.092], [-8.823, 3.862, 8.313], [-0.104, 3.758, 8.428], [-4.459, 4.189, 8.384], [-8.629, 0.911, 8.458], [-12.935, 0.16, 8.497], [-5.976, 2.228, 9.91], [-4.674, 6.404, 10.263], [-2.233, 4.746, 10.471], [-7.706, 5.306, 10.472], [-0.38, 1.772, 10.656], [-12.392, 5.691, 10.773], [-8.785, 2.346, 10.974], [-10.132, 7.058, 11.576], [-3.373, 2.334, 11.502], [-11.099, 3.516, 12.111], [-5.406, 4.436, 12.313], [-2.168, 6.937, 12.656], [-5.55, 0.979, 12.74], [-1.391, 3.324, 13.239], [-11.788, 1.155, 13.439], [-9.209, 5.131, 13.329], [-7.384, 2.795, 13.669], [-0.044, 5.944, 14.187], [-3.473, 4.784, 14.273], [-6.811, 6.219, 14.257], [-3.509, 1.19, 14.578], [-8.145, 1.103, 15.945], [-1.135, 1.132, 16.05], [-11.211, 2.933, 16.268], [-4.688, 2.97, 16.239], [-4.701, 6.433, 16.25], [-11.069, 6.389, 16.316], [-7.954, 4.641, 16.392], [-1.35, 4.61, 16.372], [-12.327, 4.62, 18.954], [-12.346, 1.133, 18.949], [-9.162, 2.899, 18.939], [-5.797, 4.702, 18.922], [-9.066, 6.501, 18.978], [-5.962, 1.187, 18.821], [-2.593, 2.846, 18.93], [-2.546, 6.434, 18.923], [-1.413, 4.594, 21.607], [-1.415, 1.071, 21.615], [-11.188, 2.796, 21.735], [-7.922, 4.749, 21.556], [-11.32, 6.334, 21.588], [-7.922, 1.219, 21.593], [-4.732, 2.901, 21.59], [-4.759, 6.513, 21.571]]}}], "notes_on_the_results": {"notes": ["in cells 1, 2 and 3 the two interfaces together are rich in the semiconductor's anions, as the search could choose among a face's endings and add atoms; a real contact with fewer to draw on could have another barrier", "at electron barriers under 0.16 eV the Fermi level is inside r²SCAN's own conduction band, whose electrons may hold the barrier up", "in all of its cells the two crystals have mixed, so the interface isn't abrupt: the barrier there is that of the mixed layer found, and not of the contact's own crystal and face, and the interface energy includes the heat of that reaction, as far as this thin cell and short search let it go", "the search could add or remove atoms at the chemical potentials given, as if from a reservoir, and the interface energy includes what that gained; had the two crystals been their only source, with pure elements left over, the same cells would give −2.22 J/m², or less if those elements reacted in turn", "the calculated gap is 0.2 to 0.4 eV narrower than the measured one"]}, "run_times": ["structure search with the learned potential PET-MAD, 3 runs (127 to 133 atoms): 880 to 1,482 s each on 16 vCPUs (AMD EPYC, Intel Xeon).", "r²SCAN relaxation in our DFT code, 3 runs (127 to 133 atoms): 2,408 to 3,006 s each on 16 vCPUs (AMD EPYC).", "r²SCAN single point in our DFT code, 3 runs (127 to 133 atoms): 1,356 to 2,311 s each on 16 vCPUs (AMD EPYC, Intel Xeon)."]}